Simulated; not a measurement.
{"formula": "CuGaS2", "space_group": "I-42d", "property": "the elastic constants, and the bulk, shear and Young's moduli", "method": {"name": "small strains, starting from the crystal as relaxed in AM05", "program": "VASP 6.6.1", "run_in": "AM05", "as_run": ["VASP strained the relaxed crystal, in AM05."], "in_general": "The cell is strained slightly along each independent direction, its atoms are relaxed, and the elastic constants are read from the stresses, in the ground state's own method and magnetic order. The moduli are Hill's means for a dense polycrystal at 0 K. They say how a perfect crystal gives at first, and nothing of when it yields or breaks. Our DFT code, VASP or ABINIT gives the forces and stresses, and our own scripts fit the constants to them. Outside our DFT code they also relax the atoms, and they correct VASP's stress for its cutoff."}, "notes": ["VASP strained the relaxed crystal, in AM05."], "structure": {"cell": {"a": 5.292, "c": 10.504}, "sites": [["Cu", "4a", 0, 0, 0], ["Ga", "4b", 0, 0, 0.5], ["S", "8d", 0.2462, 0.25, 0.125]], "relaxed_in": "AM05", "starting_structure": "a measured one from the Crystallography Open Database"}, "values": {"bulk_modulus_in_GPa": 85, "shear_modulus_in_GPa": 39, "Young's_modulus_in_GPa": 102}, "notes_on_the_results": {"notes": ["Elastic constants in GPa (atoms relaxed under strains of about 1%, x along a and y in the plane of a and b): C₁₁ = 117, C₁₂ = 67.7, C₁₃ = 69.0, C₃₃ = 118, C₄₄ = 53.8, C₆₆ = 53.6.", "A polycrystal, by Hill's mean: bulk modulus 84.7 GPa, shear modulus 39.1 GPa, Young's modulus 102 GPa, Poisson's ratio 0.30."]}, "run_times": {"this_calculation": ["The learned potential PET-OMat, finite-difference Hessian to precondition DFT's relaxation, 4 runs (8 atoms): 11 to 12 s each on 4 vCPUs (AMD EPYC), summing to 47 s.", "VASP, AM05 relaxation in a fixed cell for the elastic constants, 4 runs (8 atoms, 392 k-points, 3 steps): 2.2 to 3.0 min each on 16 vCPUs, summing to 10 min.", "Together these used 2.8 vCPU-hours."]}}